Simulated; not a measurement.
{"material": "amorphous Hf₅₆Ta₃₄Ba₁₀ oxide", "nominal_atomic_percent": {"Ba": 3.26, "Hf": 18.24, "O": 67.43, "Ta": 11.07}, "how_its_cells_were_made": "The learned potential PET-MAD-S 1.6 cooled 6 melts of about 100 atoms (starting temperature 4400 to 4500 K) at 97 to 99 K/ps, with its pressure corrected to DFT's, to 45% of their starting temperature, and then to 300 K in a few ps. VASP, in r²SCAN+rVV10 without spin, then relaxed each glass's atoms and volume at 0 K. Springs kept the hot anions from pairing. So fast a quench leaves more disorder than a real glass has, and the composition may really crystallise or unmix.", "cell": "Number 3 of 6. One cell's values scatter about the glass's.", "atoms_in_the_cell": {"Ba": 3, "Hf": 18, "O": 69, "Ta": 12}, "structure": {"method": "A learned potential's quench, last relaxed in r²SCAN+rVV10 by our DFT code.", "cubic_cell_side_angstrom": 10.984, "positions_angstrom": {"Ba": [[6.04, 9.07, 8.43], [2.47, 1.43, 0.29], [4.02, 4.65, 7.95]], "Hf": [[10.16, 2.46, 2.88], [6.57, 6.69, 10.55], [4.87, 9.76, 4.61], [0.66, 5.24, 6.36], [0.38, 6.29, 2.53], [9.3, 7.6, 7.84], [2.35, 4.09, 3.59], [8.11, 6.63, 4.91], [5.63, 4.31, 4.03], [1.67, 8.55, 9.19], [8.25, 5.06, 2.07], [9.22, 0.48, 8.52], [1.01, 2.28, 7.17], [0.34, 5.54, 9.81], [9.42, 8.18, 0.29], [5.38, 3.69, 0.89], [6.18, 7.87, 2.31], [8.47, 0.35, 0.65]], "O": [[4.76, 10.82, 6.56], [4.72, 6.58, 9.75], [8.89, 3.66, 3.86], [2.22, 2.19, 2.99], [9.55, 4.4, 9.74], [2.27, 0.92, 6.06], [10.52, 1.38, 1.02], [2.09, 6.61, 9.94], [5.26, 2.14, 7.75], [7.92, 1.9, 5.63], [3.75, 0.13, 3.95], [10.4, 6.13, 0.61], [7.19, 0.61, 8.04], [5.05, 1.77, 0.4], [3.36, 8.05, 1.03], [1.27, 9.83, 7.62], [5.98, 3.3, 9.73], [7.09, 4.83, 5.57], [9.5, 6.25, 3.27], [7.21, 4.78, 0.21], [9.3, 9.63, 7.7], [0.42, 4.11, 2.81], [6.78, 6.01, 3.41], [1.9, 7.91, 3.29], [6.05, 8.41, 0.39], [4.64, 7.86, 3.73], [9.55, 5.54, 5.81], [7.94, 6.98, 1.24], [8.16, 7.77, 9.66], [10.66, 6.06, 8.0], [5.24, 6.05, 1.28], [1.38, 4.16, 8.08], [8.42, 0.96, 2.68], [7.07, 5.67, 8.68], [4.21, 3.78, 2.63], [6.83, 10.97, 10.56], [10.51, 0.71, 6.91], [1.81, 10.71, 2.31], [7.7, 7.57, 6.64], [0.09, 1.41, 4.25], [1.69, 9.7, 10.77], [8.4, 1.99, 10.16], [9.34, 10.15, 4.79], [6.07, 9.89, 2.83], [9.3, 3.55, 1.26], [10.46, 3.38, 6.4], [10.73, 7.9, 9.61], [9.51, 10.34, 10.26], [10.74, 1.86, 9.06], [2.27, 5.66, 1.81], [3.45, 9.09, 8.48], [2.3, 1.31, 8.52], [1.28, 5.87, 4.41], [7.7, 8.32, 3.81], [0.11, 8.27, 1.58], [8.09, 3.28, 7.67], [5.37, 2.63, 5.14], [3.69, 4.32, 10.88], [3.95, 5.44, 4.6], [3.45, 8.73, 5.72], [1.9, 3.59, 5.58], [8.61, 9.59, 1.67], [6.71, 3.66, 2.44], [1.08, 9.97, 4.78], [0.87, 3.77, 10.78], [10.58, 8.01, 6.24], [2.35, 6.49, 6.56], [4.41, 0.2, 9.21], [6.68, 10.71, 5.1]], "Ta": [[10.74, 9.89, 6.08], [7.7, 4.07, 9.28], [1.84, 9.01, 1.63], [2.96, 7.14, 4.81], [3.52, 6.18, 0.36], [8.68, 3.66, 5.8], [10.28, 2.79, 10.68], [1.9, 0.67, 4.11], [6.18, 1.36, 6.28], [3.08, 10.82, 7.62], [5.82, 1.3, 9.61], [7.91, 10.27, 3.59]]}}, "density": {"method": "The volume that VASP's r²SCAN+rVV10 gave after the learned potential's quench.", "known_error": "It was 4% from the measured density (root mean square) in 45 oxide glasses and dense films.", "g_per_cm3": 8.65}, "thermal_conductivity": {"method": "Calculated by the harmonic theory of Allen and Feldman, in r²SCAN+rVV10 without spin, by our plane-wave PAW DFT code. That relaxed the cell's atoms again at its volume, to 0.003 eV/Å, and found its force constants by perturbation theory, at 500 eV and Γ. They were interpolated to 4×4×4 wavevectors, with the long-ranged forces of the Born charges. A mode's diffusivity sums its couplings to the others by the heat flux, and we gave that sum's delta function a Gaussian's standard deviation of 1.1 meV, which is four spacings of the lower half of the modes. The modes have Bose–Einstein statistics, and the structure is frozen at every temperature. Anharmonicity, the long free paths of sound waves, any electrons' heat and a film's interfaces are left out.", "known_error": "It usually reads low, and it failed its check on films. For about 55 bulk oxide glasses at room temperature, it gave a median 0.8 of the measured value, and 0.65 to 1.1 for eight in ten. About a quarter of those were measured as diffusivities, which we multiplied by our own heat capacities. For 19 oxide and nitride films the median was 0.8 too, but that range was 0.5 to 1.6, and it predicted the changes between one laboratory's films no better than assuming none. In–Zn and In–Ga–Zn oxides read 0.45 to 0.75, and no oxide of Hf or Zr could be checked. Other temperatures are nearly unchecked, and the cold values can be much lower still, as Si₃N₄'s was at 100 K.", "at_300_k_w_per_m_k": 0.75, "along_x_y_and_z_at_300_k_w_per_m_k": [0.747, 0.748, 0.757], "by_temperature_w_per_m_k": {"100 K": 0.373, "150 K": 0.512, "200 K": 0.617, "250 K": 0.694, "300 K": 0.75, "400 K": 0.821, "500 K": 0.861, "600 K": 0.884}}, "dielectric_response": {"method": "Perturbation theory in r²SCAN+rVV10 by our DFT code, on a shifted 2×2×2 mesh, with the ions' part from the harmonic modes at Γ. One soft mode can dominate that part in a cell.", "known_error": "These weren't themselves checked against measurements. In 356 oxide cells both constants were a median 2% above those of a method in VASP, whose static constant erred by about 25% against measured oxides. That one was 1.6 to 1.8 times too high for five of nine films with much La or Zr, and only 0.4 to 0.6 of the four highest measured constants, those of Nb₂O₅, SrTa₂O₆, LaLuO₃ and a bismuth borate.", "electronic_dielectric_constant": 4.37, "static_dielectric_constant": 21.1, "mean_born_charges_e": {"Ba": 2.92, "Hf": 5.01, "O": -2.5, "Ta": 6.13}}, "run_times": ["r²SCAN+rVV10 relaxation, perturbation theory with a field and Allen–Feldman sums in our DFT code (102 atoms): 859 s on 16 vCPUs (AMD EPYC)."]}